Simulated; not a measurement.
{"series": "the step X–H + H on an anion → bare X + H₂, in a cell of charge +1 (X is the site's own atom), at the dangling bonds in a stack of Al₂O₃ on Si(001)", "what_changes": "the site", "about": "These values are gathered from the members' own records, and the series may have further members that aren't given here. A pair of members is compared in the methods that have both. The methods disagree on it if two put it in opposite orders, each by more than any stated margin, and it's otherwise too close to tell if one is within that margin. Signs are counted likewise. A percentage is null where the mean size is within the margin. Agreement between methods doesn't show that they're right.", "quantities": [{"quantity": "the barrier from the start, in eV", "methods_and_checks": ["Plane-wave PAW DFT, with waves that fade out about a cutoff of 510 eV and end at 561, the one k-point (¼, ¼, ¼) and 0.01 eV of Gaussian smearing. A learned potential proposed each route, and r²SCAN and HSE06 each relaxed its ends and its elastic band, unless a member's note says otherwise. The other hybrids are single points on HSE06's path, and the other functionals on r²SCAN's. Each member has its own lowest route, so the partner atoms can differ, as well as what the series changes. A route has a start and an end. Each is this route's own local minimum, with the reactants or the products side by side, and their lowest form can lie well under it. A site alone was relaxed once from the clean stack's structure, with no search for lower forms. Against 10 measured activation energies of H₂'s reaction with dangling bonds and of the H's loss, with zero-point terms, HSE06 was 0.35 eV off on average (16% of their size). That missed our marks, but beat predicting no change between like cases. The others' mean misses were: HISS 0.36 eV (17%), r²SCAN 0.39 eV (18%). At the Si and Ge of a channel, its barriers counted from H₂ in the gas were on average 0.33 eV too low (21%), and its energies to free an H atom 0.48 eV too high (18%). Some of the measured barriers count from H₂ dissolved in the oxide, which could move that first error by 0.1 eV (6%) either way. Those are all in Si, SiGe, SiC or SiO₂, and no other material's, passivant's or step's energy was checked. For Al₂O₃ on Si(001), the HSE06 barrier for holes from Si into amorphous Al₂O₃, as a mean over its interfaces, is 0.44 eV (14%) under the median of 4 laboratories' measurements, which span 0.8 eV. For Al₂O₃ on Si(001), the HSE06 barrier for electrons from the valence edge of Si into amorphous Al₂O₃, as a mean over its interfaces, is 0.74 eV (22%) under the median of 2 laboratories' measurements. On Al₂O₃ on Si(001): The disorder of so small a cell leaves a built-in field of about 0.7 V/nm in the film, in HSE06, which shifts its levels with depth."], "members": [{"member": "a dangling bond on Si, backed by three Si, at H108, 0.9 Å into the Si from interface 1, the upper (001) face of Si under Al₂O₃", "note": "In HSE06 the end reacted as it relaxed, so it was relaxed again with Si97–H256 and O216–H257 held apart, at about a learned potential's distance. It is no minimum, and energies that count from it depend on that distance. In HSE06 the program warned that the band's barrier is doubtful. In HSE06 no point of the path is higher than its end, which stands for the top. In r²SCAN the end lies under 0.03 eV below the top, and so is hardly a minimum.", "HSE06": 2.04, "HISS": 2.19, "r²SCAN": 1.81}, {"member": "a dangling bond on Si, backed by three Si, at H126, 0.5 Å into the Si from interface 2, the lower (001) face of Si under Al₂O₃", "HSE06": 1.99, "HISS": 2.16, "r²SCAN": 1.83}, {"member": "a dangling bond on Si, backed by two Si and one O, at H114, 0.6 Å into the Si from interface 1, the upper (001) face of Si under Al₂O₃", "note": "In HSE06 the end lies under 0.03 eV below the top, and so is hardly a minimum.", "HSE06": 1.23, "HISS": 1.37, "r²SCAN": 1.09}, {"member": "a dangling bond on Si, backed by two Si and one O, at H120, 0.6 Å into the Si from interface 2, the lower (001) face of Si under Al₂O₃", "note": "In r²SCAN another route's start, with the reactants placed otherwise, lies 0.62 eV under this one's, so the barrier from there is that much higher. The two paths differ in whether O227–Al253 changes, so some of the functionals' spread may come from that.", "HSE06": 0.41, "HISS": 0.5, "r²SCAN": 0.33}], "agreement": {"margin": 0.05, "all methods": {"on_each_member's_sign": {"agree": 4, "disagree": 0}, "on_each_pair's_order": {"agree": 5, "disagree": 0, "too_close_to_tell": 1}}, "HISS against HSE06": {"on_each_member's_sign": {"agree": 4, "disagree": 0}, "on_each_pair's_order": {"agree": 5, "disagree": 0, "too_close_to_tell": 1}, "mean_difference": 0.138, "mean_absolute_difference_as_percent_of_the_mean_size": 9.7, "mean_absolute_difference_in_changes_between_members_as_percent_of_their_mean_size": 4.4}, "r²SCAN against HSE06": {"on_each_member's_sign": {"agree": 4, "disagree": 0}, "on_each_pair's_order": {"agree": 5, "disagree": 0, "too_close_to_tell": 1}, "mean_difference": -0.152, "mean_absolute_difference_as_percent_of_the_mean_size": 10.8, "mean_absolute_difference_in_changes_between_members_as_percent_of_their_mean_size": 8.3}}}, {"quantity": "the reverse barrier, in eV", "methods_and_checks": ["Plane-wave PAW DFT, with waves that fade out about a cutoff of 510 eV and end at 561, the one k-point (¼, ¼, ¼) and 0.01 eV of Gaussian smearing. A learned potential proposed each route, and r²SCAN and HSE06 each relaxed its ends and its elastic band, unless a member's note says otherwise. The other hybrids are single points on HSE06's path, and the other functionals on r²SCAN's. Each member has its own lowest route, so the partner atoms can differ, as well as what the series changes. A route has a start and an end. Each is this route's own local minimum, with the reactants or the products side by side, and their lowest form can lie well under it. A site alone was relaxed once from the clean stack's structure, with no search for lower forms. Against 10 measured activation energies of H₂'s reaction with dangling bonds and of the H's loss, with zero-point terms, HSE06 was 0.35 eV off on average (16% of their size). That missed our marks, but beat predicting no change between like cases. The others' mean misses were: HISS 0.36 eV (17%), r²SCAN 0.39 eV (18%). At the Si and Ge of a channel, its barriers counted from H₂ in the gas were on average 0.33 eV too low (21%), and its energies to free an H atom 0.48 eV too high (18%). Some of the measured barriers count from H₂ dissolved in the oxide, which could move that first error by 0.1 eV (6%) either way. Those are all in Si, SiGe, SiC or SiO₂, and no other material's, passivant's or step's energy was checked. For Al₂O₃ on Si(001), the HSE06 barrier for holes from Si into amorphous Al₂O₃, as a mean over its interfaces, is 0.44 eV (14%) under the median of 4 laboratories' measurements, which span 0.8 eV. For Al₂O₃ on Si(001), the HSE06 barrier for electrons from the valence edge of Si into amorphous Al₂O₃, as a mean over its interfaces, is 0.74 eV (22%) under the median of 2 laboratories' measurements. On Al₂O₃ on Si(001): The disorder of so small a cell leaves a built-in field of about 0.7 V/nm in the film, in HSE06, which shifts its levels with depth."], "members": [{"member": "a dangling bond on Si, backed by three Si, at H108, 0.9 Å into the Si from interface 1, the upper (001) face of Si under Al₂O₃", "note": "In HSE06 the end reacted as it relaxed, so it was relaxed again with Si97–H256 and O216–H257 held apart, at about a learned potential's distance. It is no minimum, and energies that count from it depend on that distance. In HSE06 the program warned that the band's barrier is doubtful. In HSE06 no point of the path is higher than its end, which stands for the top. In r²SCAN the end lies under 0.03 eV below the top, and so is hardly a minimum.", "HSE06": 0.0, "HISS": 0.0, "r²SCAN": 0.01}, {"member": "a dangling bond on Si, backed by three Si, at H126, 0.5 Å into the Si from interface 2, the lower (001) face of Si under Al₂O₃", "HSE06": 0.27, "HISS": 0.34, "r²SCAN": 0.22}, {"member": "a dangling bond on Si, backed by two Si and one O, at H114, 0.6 Å into the Si from interface 1, the upper (001) face of Si under Al₂O₃", "note": "In HSE06 the end lies under 0.03 eV below the top, and so is hardly a minimum.", "HSE06": 0.02, "HISS": 0.02, "r²SCAN": 0.06}, {"member": "a dangling bond on Si, backed by two Si and one O, at H120, 0.6 Å into the Si from interface 2, the lower (001) face of Si under Al₂O₃", "note": "In r²SCAN another route's start, with the reactants placed otherwise, lies 0.62 eV under this one's, so the barrier from there is that much higher. The two paths differ in whether O227–Al253 changes, so some of the functionals' spread may come from that.", "HSE06": 0.29, "HISS": 0.28, "r²SCAN": 0.37}], "agreement": {"margin": 0.05, "all methods": {"on_each_member's_sign": {"agree": 2, "disagree": 0, "too_close_to_tell": 2}, "on_each_pair's_order": {"agree": 4, "disagree": 1, "too_close_to_tell": 1}}, "HISS against HSE06": {"on_each_member's_sign": {"agree": 2, "disagree": 0, "too_close_to_tell": 2}, "on_each_pair's_order": {"agree": 4, "disagree": 0, "too_close_to_tell": 2}, "mean_difference": 0.015, "mean_absolute_difference_as_percent_of_the_mean_size": 13.8, "mean_absolute_difference_in_changes_between_members_as_percent_of_their_mean_size": 21.4}, "r²SCAN against HSE06": {"on_each_member's_sign": {"agree": 2, "disagree": 0, "too_close_to_tell": 2}, "on_each_pair's_order": {"agree": 4, "disagree": 0, "too_close_to_tell": 2}, "mean_difference": 0.02, "mean_absolute_difference_as_percent_of_the_mean_size": 31.0, "mean_absolute_difference_in_changes_between_members_as_percent_of_their_mean_size": 37.5}}}, {"quantity": "the reaction energy, in eV", "methods_and_checks": ["Plane-wave PAW DFT, with waves that fade out about a cutoff of 510 eV and end at 561, the one k-point (¼, ¼, ¼) and 0.01 eV of Gaussian smearing. A learned potential proposed each route, and r²SCAN and HSE06 each relaxed its ends and its elastic band, unless a member's note says otherwise. The other hybrids are single points on HSE06's path, and the other functionals on r²SCAN's. Each member has its own lowest route, so the partner atoms can differ, as well as what the series changes. A route has a start and an end. Each is this route's own local minimum, with the reactants or the products side by side, and their lowest form can lie well under it. A site alone was relaxed once from the clean stack's structure, with no search for lower forms. Against 10 measured activation energies of H₂'s reaction with dangling bonds and of the H's loss, with zero-point terms, HSE06 was 0.35 eV off on average (16% of their size). That missed our marks, but beat predicting no change between like cases. The others' mean misses were: HISS 0.36 eV (17%), r²SCAN 0.39 eV (18%). At the Si and Ge of a channel, its barriers counted from H₂ in the gas were on average 0.33 eV too low (21%), and its energies to free an H atom 0.48 eV too high (18%). Some of the measured barriers count from H₂ dissolved in the oxide, which could move that first error by 0.1 eV (6%) either way. Those are all in Si, SiGe, SiC or SiO₂, and no other material's, passivant's or step's energy was checked. For Al₂O₃ on Si(001), the HSE06 barrier for holes from Si into amorphous Al₂O₃, as a mean over its interfaces, is 0.44 eV (14%) under the median of 4 laboratories' measurements, which span 0.8 eV. For Al₂O₃ on Si(001), the HSE06 barrier for electrons from the valence edge of Si into amorphous Al₂O₃, as a mean over its interfaces, is 0.74 eV (22%) under the median of 2 laboratories' measurements. On Al₂O₃ on Si(001): The disorder of so small a cell leaves a built-in field of about 0.7 V/nm in the film, in HSE06, which shifts its levels with depth."], "members": [{"member": "a dangling bond on Si, backed by three Si, at H108, 0.9 Å into the Si from interface 1, the upper (001) face of Si under Al₂O₃", "note": "In HSE06 the end reacted as it relaxed, so it was relaxed again with Si97–H256 and O216–H257 held apart, at about a learned potential's distance. It is no minimum, and energies that count from it depend on that distance. In HSE06 the program warned that the band's barrier is doubtful. In HSE06 no point of the path is higher than its end, which stands for the top. In r²SCAN the end lies under 0.03 eV below the top, and so is hardly a minimum.", "HSE06": 2.04, "HISS": 2.19, "r²SCAN": 1.8}, {"member": "a dangling bond on Si, backed by three Si, at H126, 0.5 Å into the Si from interface 2, the lower (001) face of Si under Al₂O₃", "HSE06": 1.72, "HISS": 1.82, "r²SCAN": 1.61}, {"member": "a dangling bond on Si, backed by two Si and one O, at H114, 0.6 Å into the Si from interface 1, the upper (001) face of Si under Al₂O₃", "note": "In HSE06 the end lies under 0.03 eV below the top, and so is hardly a minimum.", "HSE06": 1.2, "HISS": 1.35, "r²SCAN": 1.03}, {"member": "a dangling bond on Si, backed by two Si and one O, at H120, 0.6 Å into the Si from interface 2, the lower (001) face of Si under Al₂O₃", "note": "In r²SCAN another route's start, with the reactants placed otherwise, lies 0.62 eV under this one's, so the barrier from there is that much higher. The two paths differ in whether O227–Al253 changes, so some of the functionals' spread may come from that.", "HSE06": 0.13, "HISS": 0.22, "r²SCAN": -0.04}], "agreement": {"margin": 0.05, "all methods": {"on_each_member's_sign": {"agree": 3, "disagree": 0, "too_close_to_tell": 1}, "on_each_pair's_order": {"agree": 6, "disagree": 0}}, "HISS against HSE06": {"on_each_member's_sign": {"agree": 4, "disagree": 0}, "on_each_pair's_order": {"agree": 6, "disagree": 0}, "mean_difference": 0.123, "mean_absolute_difference_as_percent_of_the_mean_size": 9.6, "mean_absolute_difference_in_changes_between_members_as_percent_of_their_mean_size": 3.7}, "r²SCAN against HSE06": {"on_each_member's_sign": {"agree": 3, "disagree": 0, "too_close_to_tell": 1}, "on_each_pair's_order": {"agree": 6, "disagree": 0}, "mean_difference": -0.172, "mean_absolute_difference_as_percent_of_the_mean_size": 13.6, "mean_absolute_difference_in_changes_between_members_as_percent_of_their_mean_size": 6.2}}}]}